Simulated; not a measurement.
{"formula": "CaTiF6", "space_group": "Fm-3m", "property": "orbital make-up of the electronic states", "method": {"name": "r²SCAN, with Löwdin's projections of the states", "program": "our DFT code", "known_error": "In our tests on 61 crystals, our DFT code and VASP agreed within 0.05 eV on a centre and 1 point on a share nine times in ten, but another choice of orbitals often changes a share by 10 to 60% of itself, and typically moves a centre by 0.1 eV, or by 0.3 for an early metal's d and 0.7 for a metal's p."}, "notes": ["Our DFT code projects the states on free atoms' orbitals, made orthogonal by Löwdin's method, and our own script averages over energy, so counts and shares are approximate.", "A shell's centre is the mean energy of the middle 80% of its filled states, over all its element's atoms, and its marks are the means around their 10% and 90% points. Its count includes its share of the bonds, so a formally empty shell has one too.", "What a shell has below the lowest energy that is counted, as in the 2s bands of N, O and F, is left out, so its count can be short.", "Energies are from the valence-band top, and states are counted down to −12 eV. A shell may have gaps between its marks, so its centre is a mean and needn't be a level. Weight in a distant band can pull a mark far out, and the centre too.", "The shares of the highest filled and the lowest empty state are means over any states that are degenerate with them. Those within 0.3 eV can differ, since a flatter band nearby can outweigh that state.", "The rest of the states lies in shells that aren't named, such as most elements' outer s, or in no orbital, as between the atoms. Most metals' empty p shells aren't projected on, so their neighbours' counts and shares take in part of that weight.", "The empty d shell of Ca is projected on for the shares, and not for the counts.", "The d shell of Ca is wide enough to take in part of the neighbours' states, so its weight in the filled states can be too high.", "The remaining notes are on the crystal's structure and ground state.", "A measured crystal that otherwise matches it is reported with a distortion to a lower symmetry, which the calculated one lacks.", "The gap of a halide in r²SCAN is typically 25 to 35% too narrow, by our tests."], "values": {"filled_shells": {"Ti 3d": {"electrons_per_atom": 1.7, "centre_eV": -2.48, "lower_mark_eV": -3.1, "upper_mark_eV": -2.0}, "F 2p": {"electrons_per_atom": 5.6, "centre_eV": -1.28, "lower_mark_eV": -2.7, "upper_mark_eV": -0.2}}, "shares_within_0.3_eV_of_the_valence_band_top_percent": {"F 2p": 99}, "shares_within_0.3_eV_of_the_conduction_band_bottom_percent": {"Ti 3d": 81, "F 2p": 15, "Ca 3d": 1, "the rest": 3}, "shares_of_the_highest_filled_state_percent": {"F 2p": 100}, "shares_of_the_lowest_empty_state_percent": {"Ti 3d": 81, "F 2p": 12, "Ca 3d": 4, "the rest": 2}}, "structure": {"cell": {"a": 8.241}, "sites": [["Ca", "4a", 0, 0, 0], ["Ti", "4b", 0.5, 0.5, 0.5], ["F", "24e", 0.2731, 0, 0]], "relaxed_in": "r²SCAN", "starting_structure": "a measured one from the Crystallography Open Database"}, "ground_state": {"method": "r²SCAN", "program": "our DFT code", "energy_above_hull_meV_per_atom": 0, "magnetic_order": "none"}, "notes_on_the_results": {"notes": ["The remaining notes are on the crystal's structure and ground state.", "The crystal's relaxation began in space group R-3m with 8 atoms in the primitive cell, and ended within 0.03 Å of the higher symmetry of space group Fm-3m."]}, "run_times": {"this_property": ["Our DFT code, r²SCAN single point with density of states, 2 runs (8 atoms, 6×6×6 k-mesh, 12×12×12 k-mesh for the density of states): 5 to 10 s each on 16 vCPUs (AMD EPYC).", "Of these, the runs added for the analysis of the shells used 80 vCPU-seconds.", "Of these, the runs added for the analysis of the band edges used 2.7 vCPU-minutes."]}}